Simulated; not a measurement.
{"formula": "Fe2RuIr9", "space_group": "P4/mmm", "property": "magnetic ground state among collinear orders", "method": {"name": "r²SCAN", "program": "dft", "known_error": "On metals of V to Ni other than oxides and halides in our tests, it told rightly whether a magnet has a net moment or is an antiferromagnet in 82 of 96, made strong magnets' net moments 14% too large on average, and gave moments to 13 of 22 that have no magnetic order. Its competing phases and elements may have used any of our builds. Put on one zero, their energies agreed within 0.13 meV per atom in nine of ten, but about one magnetic run in fifty ended in another state."}, "notes": ["The moments are spins alone, and a site's is that within a sphere whose radius is about 0.4 of its atom's shortest bond.", "The values with spin–orbit coupling rest on a further run, with no atom moved and the spins started along c. All the others leave it out.", "r²SCAN puts the magnetic metals Cr, Fe and Co too low in energy beside many of their compounds, so one that has been made can seem unstable, most of all where that element is among its competing phases.", "Plain r²SCAN's moments in the antiferromagnetic metals that we tested were about right where the measured ones are large, but 1 to 2 μB too high where those are about 2 μB or less. Plain r²SCAN also gives moments, small or large, to many metals that have no magnetic order."], "caution": "Some of these results are doubtful; see the notes after them.", "values": {"magnetic_order": "antiferromagnetic", "kind_of_order_is_decided_in_this_method": true, "net_moment_μB_per_formula_unit": 0.0, "site_moments_μB": {"Fe": [3.27, -3.27]}, "with_spin_orbit": {"sizes_of_spin_moments_μB": {"Fe": 3.25}}, "without_it_on_the_same_k_points": {"sizes_of_spin_moments_μB": {"Fe": 3.27}}, "list_of_orders": [{"order": "the ground state's order (spins opposed in all of the Fe–Fe pairs at 3.76 Å, half at 3.82 Å and all at 7.70 Å)", "energy_meV_per_magnetic_atom": -101}, {"order": "spins opposed in all of the Fe–Fe pairs at 3.76 Å, half at 3.82 Å and none at 7.70 Å", "energy_meV_per_magnetic_atom": -88}, {"order": "spins opposed in none of the Fe–Fe pairs at 3.76 Å, half at 3.82 Å and none at 7.70 Å", "energy_meV_per_magnetic_atom": -85}, {"order": "spins opposed in none of the Fe–Fe pairs at 3.76 Å, half at 3.82 Å and all at 7.70 Å", "energy_meV_per_magnetic_atom": -83}, {"order": "parallel spins", "energy_meV_per_magnetic_atom": 0}]}, "structure": {"cell": {"a": 3.81, "c": 11.477}, "sites": [["Fe", "2g", 0, 0, 0.3374], ["Ru", "1a", 0, 0, 0], ["Ir", "1c", 0.5, 0.5, 0], ["Ir", "2e", 0, 0.5, 0.5], ["Ir", "2h", 0.5, 0.5, 0.3331], ["Ir", "4i", 0, 0.5, 0.1655]], "relaxed_in": "r²SCAN", "starting_structure": "a calculated one from the Alexandria database"}, "ground_state": {"method": "r²SCAN", "program": "dft", "energy_above_hull_meV_per_atom": 7}, "notes_on_the_results": {"notes": ["By their coarse meshes of k-points, the list's energies can be several meV off.", "Spins are opposed in all of the Fe–Fe pairs at 3.73 Å and in half at 3.81 Å. The spins form (102) layers 1.1 to 2.1 Å apart, two up and two down.", "This is the lowest state found from 14 collinear starts. The list's distances and energies, per Fe, are from rougher runs with fewer k-points, on the structure relaxed from parallel spins. With the two compared states relaxed and with the full k-points, this state lies 96 meV per Fe below parallel spins. The list leaves out further states, from −71 up."]}}